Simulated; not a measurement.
{"formula": "ZnCr2O4", "space_group": "Fd-3m", "property": "relaxed structure and ground state", "method": {"name": "vdW-DF2", "program": "VASP 6.6.1", "in_general": "The crystal is relaxed with density functional theory in VASP, a plane-wave PAW code, using vdW-DF2, a nonlocal van der Waals functional, with spin. DFT starts from a learned potential's guess (PET-MAD or PET-OMat) where that lies near the starting structure, and from the starting structure too where the guess goes far. A few collinear magnetic orders are tried wherever a moment survives, and the relaxation keeps the starting symmetry unless such an order lowers it. All this is at 0 K, for perfectly ordered crystals, without zero-point energy, spin–orbit coupling or a Hubbard U. VASP gives the energies, forces and stresses, and our own optimiser moves the atoms and the cell, with the stress corrected for the finite cutoff.", "caveats": ["This functional's exchange is a GGA's, which makes a magnetic insulator's gap far too narrow, or closes it. In our test rev-vdW-DF2 gave NiCl₂ 1.0 eV, where HSE06 gave 4.2."]}, "notes": ["This functional's exchange is a GGA's, which makes a magnetic insulator's gap far too narrow, or closes it. In our test rev-vdW-DF2 gave NiCl₂ 1.0 eV, where HSE06 gave 4.2."], "structure": {"origin_choice": 2, "cell": {"a": 8.538}, "sites": [["Zn", "8a", 0.125, 0.125, 0.125], ["Cr", "16d", 0.5, 0.5, 0.5], ["O", "32e", 0.2619, 0.2619, 0.2619]], "relaxed_in": "vdW-DF2", "starting_structure": "a measured one from the Crystallography Open Database", "before_relaxation": {"space_group": "Fd-3m", "origin_choice": 2, "cell": {"a": 8.329}, "sites": [["Zn", "8a", 0.125, 0.125, 0.125], ["Cr", "16d", 0.5, 0.5, 0.5], ["O", "32e", 0.2666, 0.2666, 0.2666]]}}, "values": {"volume_Å3_per_atom": 11.11, "density_g_per_cm3": 4.98, "formation_energy_eV_per_atom": -2.193, "band_gap_eV": 1.75, "least_direct_gap_eV": 1.75, "magnetic_order": "antiferromagnetic", "net_spin_moment_μB_per_formula_unit": 0.0, "largest_atomic_spin_moment_μB": 2.38}, "measured": ["Measured at 298 K: a = 8.329 Å (Levy, American Mineralogist, 2005; COD 9003703). The relaxed volume is 7.7% larger. In the measured cell, the relaxed fractional coordinates put every atom within 0.07 Å of its measured place."], "notes_on_the_results": {"notes": ["Relaxed ZnCr₂O₄: space group Fd-3m, 14 atoms in the primitive cell, 11.11 Å³ per atom, 4.98 g/cm³", "Neighbours: Zn has 4 O at 2.02 Å [ZnO₄ tetrahedron]. Cr has 6 O at 2.04 Å [CrO₆ octahedron, angles 84 to 96°]. O has 1 Zn at 2.02 Å and 3 Cr at 2.04 Å. The shortest Cr–Cr distance is 3.02 Å, Zn–Cr 3.54 Å and Zn–Zn 3.70 Å.", "Formation energy: −2.193 eV per atom, from hcp Zn (space group P6_3/mmc), antiferromagnetic bcc Cr (space group Im-3m) and O₂ molecules.", "Magnetism: antiferromagnetic, with no net moment. Spins are opposed in 2/3 of the Cr–Cr pairs at 3.02 Å. The spins form (210) layers 1.0 Å apart, two up and two down. The moments within atomic spheres, whose radii are about 0.4 of each atom's shortest bond and so grow with it, are Cr ±2.38 μB.", "This is the lowest state found from six collinear starts. On the structure relaxed from parallel spins, rougher runs with fewer k-points give the states these energies in meV per Cr, by the share of Cr–Cr pairs that are opposed: this order (2/3 at 3.03 Å and 1/3 at 5.24 Å), −48; 2/3 at 3.03 Å and 2/3 at 5.24 Å, −44; half at 3.03 Å and half at 5.24 Å, −34; 1/3 at 3.03 Å and 2/3 at 5.24 Å, −26; parallel, 0. With each relaxed and with the full k-points, this state lies 52 meV per Cr below parallel spins. The list leaves out the state without moments, which lies at +1341.", "This order strains the crystal by up to 0.3% and shifts atoms by up to 0.02 Å, which is averaged out in the structure above.", "Band gap (vdW-DF2): 1.75 eV, direct. That is in the zone of the magnetic cell, which is twice as large as the crystal's primitive cell and folds its bands."]}, "run_times": {"this_calculation": ["VASP, vdW-DF2 single point, 7 runs (14 atoms): from 24 s (3×3×3 k-mesh, light settings) to 90 s (5×5×5 k-mesh, spin-polarised) on 16 vCPUs (AMD EPYC), summing to 6.3 min.", "VASP, vdW-DF2 single point, 3 runs (28 atoms, spin-polarised): from 2.9 min (16 k-points, light settings) to 4.0 min (64 k-points) on 32 vCPUs, summing to 10 min.", "The learned potential PET-OMat, finite-difference Hessian to precondition DFT's relaxation, 3 runs: from 11 s (14 atoms) to 13 s (28 atoms) on 4 vCPUs (AMD EPYC), summing to 36 s.", "VASP, vdW-DF2 relaxation (14 atoms, 3×3×3 k-mesh, spin-polarised, 4 steps): 2.1 min on 16 vCPUs (AMD EPYC).", "VASP, vdW-DF2 relaxation, 2 runs (28 atoms, 3×3×3 k-mesh, spin-polarised, 4 steps): 6.0 to 6.6 min each on 32 vCPUs (Intel Xeon).", "VASP, vdW-DF2 single point with band energies (28 atoms, 64 k-points, bands at 106 k-points, spin-polarised): 27 min on 32 vCPUs (Intel Xeon).", "Together these used 29 vCPU-hours."]}}